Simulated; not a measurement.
{"formula": "PdIn", "space_group": "Pm-3m", "property": "relaxed structure and ground state", "method": {"name": "PBEsol", "program": "dft", "in_general": "The crystal is relaxed with density functional theory in a plane-wave PAW code, using PBEsol, a GGA functional, with spin. DFT starts from a learned potential's guess (PET-MAD or PET-OMat) where that lies near the starting structure, and from the starting structure too where the guess goes far. A few collinear magnetic orders are tried wherever a moment survives, and the relaxation keeps the starting symmetry unless such an order lowers it. All this is at 0 K, for perfectly ordered crystals, without zero-point energy, spin–orbit coupling, a Hubbard U or long-range dispersion forces."}, "structure": {"cell": {"a": 3.247}, "sites": [["Pd", "1a", 0, 0, 0], ["In", "1b", 0.5, 0.5, 0.5]], "relaxed_in": "PBEsol", "starting_structure": "a calculated one from the Materials Project", "before_relaxation": {"space_group": "Pm-3m", "cell": {"a": 3.272}, "sites": [["Pd", "1a", 0, 0, 0], ["In", "1b", 0.5, 0.5, 0.5]]}}, "values": {"volume_Å3_per_atom": 17.12, "density_g_per_cm3": 10.73, "formation_energy_eV_per_atom": -0.532, "band_gap_eV": 0.0, "magnetic_order": "none"}, "notes_on_the_results": {"notes": ["Relaxed PdIn: space group Pm-3m, 2 atoms in the primitive cell, 17.12 Å³ per atom, 10.73 g/cm³", "Neighbours: Pd has 8 In at 2.81 Å and 6 Pd at 3.25 Å. In has 8 Pd at 2.81 Å and 6 In at 3.25 Å.", "Formation energy: −0.532 eV per atom, from fcc Pd (space group Fm-3m) and tetragonal In (space group I4/mmm).", "Magnetism: no moments. No lower state came from starting with parallel spins.", "Band gap (PBEsol): none, so it is a metal. The density of states at the Fermi level, averaged over about 0.1 eV, is 0.34 per eV per atom."]}, "run_times": {"this_calculation": ["PBEsol single point, 4 runs (2 atoms): from 3 s (256 k-points, spin-polarised) to 4 s (1,458 k-points, spin-polarised, light settings) on 4 vCPUs (AMD EPYC), summing to 13 s.", "PBEsol relaxation, 2 runs (2 atoms): 5 s (2,916 k-points, 5 steps) and 7 s (6,912 k-points, 4 steps) on 4 vCPUs (AMD EPYC).", "PBEsol single point with band energies (2 atoms, 1,372 k-points, bands at 204 k-points): 4 s on 4 vCPUs (AMD EPYC).", "Together these used 1.9 vCPU-minutes."]}}